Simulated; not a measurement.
{"formula": "Na3Co2SbO6", "space_group": "C2/m", "property": "phonon spectrum", "method": {"name": "harmonic phonons by finite displacements in r²SCAN+U", "program": "The DFT code for the forces and phonopy 4.13 for the interpolation, with our own scripts for the force constants and sums", "known_error": "In our tests of r²SCAN on magnetic insulators, mostly with a U, the highest optical frequency at Γ, without any longitudinal shift, was typically 1% from the measured one and at worst 35% (17 crystals), and the entropy, which lacks the spins' part, up to 22% too low (4)."}, "notes": ["The force constants are from frozen waves at 6 distinct wavevectors, on a superlattice that is at least 10 Å across.", "The LO–TO splitting is from Born charges and ε∞ found by perturbation theory with PBEsol+U, on the crystal as relaxed in PBEsol+U, with a U of 3.32 eV on Co, so the longitudinal modes and the highest frequency are less sure than the rest.", "The optical frequencies at Γ are without the shift of the longitudinal modes.", "The sums over the modes are given whether or not the crystal survives to each temperature, and leave out anharmonicity, thermal expansion and the spins' part.", "An instability between the calculated wavevectors could be missed, as could a weak one to a uniform strain.", "The Debye temperature is that of a Debye spectrum with the same mean frequency, and can lie far from the usual one, which rests on the sound waves.", "The dispersion's lines are in the reciprocal axes of the conventional cell, and run from Γ up to the wave that doubles the primitive cell. A point with * is interpolated, which is least sure for the lowest branches, and can make a real mode imaginary. At ζ = 0 the longitudinal modes have their shift for that direction.", "Wavevectors q are in the reciprocal axes of the conventional cell. After ≡ comes the shortest equivalent one.", "The values leave out spin–orbit coupling.", "The remaining notes are on the crystal's structure and ground state.", "In our tests on oxides, the gap in r²SCAN with a U missed measured ones by 0.5 eV on average, and was about as often too wide as too narrow.", "r²SCAN+U can choose the wrong magnetic order, or give one to a crystal that really has none."], "caution": "The crystal's structure or ground state is in some doubt; see the notes after the results.", "values": {"has_imaginary_modes": false, "highest_frequency_cm-1": 621, "optical_frequencies_at_gamma_cm-1": [144, 156, 160, 174, 207, 213, 219, 222, 235, 245, 247, 260, 263, 275, 297, 306, 306, 319, 325, 340, 378, 379, 416, 441, 444, 460, 486, 493, 496, 538, 558, 558, 612], "highest_longitudinal_frequency_at_gamma_cm-1": 621, "frequencies_at_zone_boundary_cm-1": {"q = (0, 0, 1/2)": [75, 77, 135, 136, 150, 156, 159, 196, 206, 228, 228, 234, 240, 253, 259, 259, 280, 291, 311, 313, 319, 322, 343, 371, 378, 441, 444, 459, 460, 489, 496, 505, 557, 559, 611, 616], "q = (1, 0, 0) ≡ (0, 1, 0)": [108, 115, 130, 142, 155, 166, 176, 182, 197, 206, 214, 220, 231, 236, 249, 253, 275, 282, 297, 306, 314, 342, 371, 386, 399, 410, 423, 449, 491, 502, 511, 523, 538, 567, 613, 616], "q = (1/2, 1/2, 0)": [111, 122, 124, 155, 158, 166, 177, 185, 195, 208, 210, 218, 222, 245, 262, 272, 276, 279, 285, 310, 321, 344, 366, 375, 399, 413, 429, 445, 486, 501, 518, 530, 548, 558, 607, 614], "q = (1/2, 1/2, 1/2)": [120, 127, 128, 150, 158, 167, 173, 186, 188, 196, 204, 208, 231, 237, 262, 263, 276, 287, 296, 301, 310, 352, 366, 380, 393, 411, 422, 457, 487, 500, 517, 524, 553, 567, 589, 616], "q = (1, 0, 1/2) ≡ (0, 1, 1/2)": [128, 130, 132, 148, 167, 168, 168, 179, 188, 191, 201, 233, 240, 243, 256, 265, 276, 292, 295, 309, 309, 346, 365, 370, 399, 412, 418, 463, 484, 500, 526, 530, 558, 568, 571, 614]}, "dispersion_cm-1": {"(ζ, 0, 0)": {"ζ = 0": [0, 0, 0, 146, 156, 161, 174, 207, 213, 219, 223, 235, 245, 247, 260, 263, 275, 306, 306, 306, 325, 328, 340, 378, 415, 441, 444, 460, 486, 487, 493, 496, 542, 558, 612, 619], "ζ = 1/2*": [108, 115, 137, 153, 158, 159, 174, 175, 196, 205, 209, 236, 237, 246, 255, 267, 274, 279, 293, 297, 312, 365, 373, 375, 392, 397, 422, 454, 488, 501, 514, 534, 541, 566, 603, 617], "ζ = 1": [108, 115, 130, 142, 155, 166, 176, 182, 197, 206, 214, 220, 231, 236, 249, 253, 275, 282, 297, 306, 314, 342, 371, 386, 399, 410, 423, 449, 491, 502, 511, 523, 538, 567, 613, 616]}, "(0, ζ, 0)": {"ζ = 0": [0, 0, 0, 144, 156, 160, 176, 207, 213, 219, 222, 235, 245, 247, 260, 269, 275, 297, 306, 306, 319, 336, 340, 379, 416, 441, 444, 459, 486, 493, 494, 496, 538, 558, 612, 621], "ζ = 1/2*": [57, 66, 116, 143, 155, 160, 189, 193, 198, 212, 214, 217, 235, 244, 263, 266, 277, 281, 295, 306, 321, 344, 361, 390, 404, 410, 434, 466, 477, 498, 503, 520, 533, 563, 612, 619], "ζ = 1": [108, 115, 130, 142, 155, 166, 176, 182, 197, 206, 214, 220, 231, 236, 249, 253, 275, 282, 297, 306, 314, 342, 371, 386, 399, 410, 423, 449, 491, 502, 511, 523, 538, 567, 613, 616]}, "(0, 0, ζ)": {"ζ = 0": [0, 0, 0, 146, 156, 162, 174, 207, 215, 219, 224, 235, 245, 247, 260, 263, 281, 306, 306, 313, 325, 336, 340, 378, 379, 441, 444, 460, 461, 486, 493, 496, 558, 558, 605, 612], "ζ = 1/4*": [50, 51, 90, 143, 156, 160, 164, 205, 206, 221, 234, 234, 237, 245, 258, 274, 275, 308, 310, 313, 320, 321, 343, 374, 379, 442, 442, 460, 460, 493, 495, 497, 558, 558, 608, 614], "ζ = 1/2": [75, 77, 135, 136, 150, 156, 159, 196, 206, 228, 228, 234, 240, 253, 259, 259, 280, 291, 311, 313, 319, 322, 343, 371, 378, 441, 444, 459, 460, 489, 496, 505, 557, 559, 611, 616]}}, "density_of_states": {"bin_width_cm-1": 40, "percent_of_modes": [0, 1, 3, 10, 11, 10, 11, 11, 4, 8, 5, 4, 8, 5, 4, 4]}, "mean_frequency_cm-1": 322, "mean_frequency_by_element_cm-1": {"Na": 223, "Co": 207, "Sb": 235, "O": 424}, "debye_temperature_of_the_mean_frequency_K": 618, "widest_gap_cm-1": 0, "zero_point_energy_meV_per_atom": 59.9, "vibrational_free_energy_meV_per_atom": {"50 K": 60, "100 K": 59, "200 K": 50, "298 K": 34, "600 K": -54, "1000 K": -227}, "vibrational_entropy_J_per_K_mol_atoms": {"50 K": 0.7, "100 K": 4.0, "200 K": 12.3, "298 K": 19.6, "600 K": 35.1, "1000 K": 47.4}, "isochoric_heat_capacity_J_per_K_mol_atoms": {"50 K": 2.1, "100 K": 7.9, "200 K": 16.2, "298 K": 20.1, "600 K": 23.5, "1000 K": 24.4}, "isochoric_specific_heat_at_298_K_J_per_g_K": 0.595, "mean_on_site_force_constant_N_per_m": {"Na": 73, "Co": 171, "Sb": 560, "O": 184}, "rms_displacement_along_one_axis_at_298_K_Å": {"Na": 0.095, "Co": 0.07, "Sb": 0.057, "O": 0.075}, "rms_displacement_along_one_axis_at_0_K_Å": {"Na": 0.06, "Co": 0.04, "Sb": 0.029, "O": 0.054}, "rms_displacement_by_axis_at_298_K_Å": {"Na": {"a": 0.099, "b": 0.095, "c": 0.092}, "Co": {"a": 0.065, "b": 0.064, "c": 0.079}, "Sb": {"a": 0.055, "b": 0.054, "c": 0.06}, "O": {"a": 0.074, "b": 0.074, "c": 0.076}}}, "structure": {"cell": {"a": 5.376, "b": 9.295, "c": 5.617, "beta": 108.65}, "sites": [["Na", "2a", 0, 0, 0], ["Na", "4g", 0, 0.3261, 0], ["Co", "4h", 0, 0.1662, 0.5], ["Sb", "2d", 0, 0.5, 0.5], ["O", "4i", 0.2546, 0, 0.7052], ["O", "8j", 0.2259, 0.3426, 0.7061]], "relaxed_in": "r²SCAN+U (U = 2.3 eV on Co)", "starting_structure": "a calculated one from the Materials Project"}, "ground_state": {"method": "r²SCAN+U", "program": "dft", "energy_above_hull_meV_per_atom": 0, "magnetic_order": "ferromagnetic", "kind_of_order_is_decided_in_this_method": false}, "notes_on_the_results": {"notes": ["The zone's boundary is listed only where a wave doubles the cell. The softest mode there has 39% of its kinetic energy on Sb, 38% on Co and 23% on O, and moves the atoms mostly along b.", "The spectrum has no gap wider than 6 cm⁻¹.", "The forces are those of its calculated ferromagnetic order at 0 K.", "The remaining notes are on the crystal's structure and ground state.", "The magnetic order is undecided, since the lowest states are too close to rank with confidence.", "The gap depends on the order: in r²SCAN+U and on the same k-points, another state, with opposed spins and no net moment, has a gap that is 0.05 eV wider."]}, "run_times": {"this_property": ["r²SCAN+U single point, 99 runs (spin-polarised): from 16 s (12 atoms, 192 k-points) to 74 s (24 atoms, 96 k-points) on 16 vCPUs (AMD EPYC), summing to 75 min.", "PBEsol+U single point, 5 runs (12 atoms, spin-polarised): from 7 s (84 k-points) to 33 s (288 k-points) on 4 vCPUs (AMD EPYC), summing to 71 s.", "PBEsol+U search for the lowest filling of the orbitals, 2 runs (12 atoms, 3×3×3 k-mesh, spin-polarised, light settings): 6 to 54 s each on 4 vCPUs (AMD EPYC).", "PBEsol+U relaxation (12 atoms, 84 k-points, spin-polarised, 5 steps): 11 s on 16 vCPUs (AMD EPYC).", "PBEsol+U single point with band energies, 2 runs (12 atoms, 288 k-points, spin-polarised): 11 s (bands at 24 k-points) and 14 s (bands at 151 k-points) on 16 vCPUs (AMD EPYC).", "PBEsol+U single point with band energies (12 atoms, 288 k-points, bands at 10 k-points, spin-polarised): 24 s on 4 vCPUs (AMD EPYC).", "PBEsol+U DFPT permittivity and Born charges with their ground state (12 atoms, 5×5×5 k-mesh, 6×6×6 k-mesh for the field's response in a reduced basis, 800-point k-mesh for the sum of the electric susceptibility, spin-polarised): 3.5 min on 16 vCPUs (AMD EPYC).", "phonopy, phonon spectrum and thermal properties from given force constants (12 atoms): 4 s on 4 vCPUs (AMD EPYC).", "phonopy, phonon density of states from given force constants (12 atoms): 2 s on 4 vCPUs (AMD EPYC).", "phonopy, phonon dispersion from given force constants (12 atoms): 2 s on 4 vCPUs (AMD EPYC).", "Together these used 21 vCPU-hours."]}}